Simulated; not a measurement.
{"formula": "La3CuGe3", "space_group": "Imm2", "property": "magnetic ground state among collinear orders", "method": {"name": "r²SCAN", "program": "dft", "known_error": "On metals with no moment on V to Ni or in an f shell in our tests, it told rightly whether a magnet has a net moment or is an antiferromagnet in 4 of 7, gave moments to 7 of 18 that have no magnetic order, and made weak magnets' moments several times too large. Its competing phases and elements may have used any of our builds. Put on one zero, their energies agreed within 0.13 meV per atom in nine of ten, but about one magnetic run in fifty ended in another state."}, "notes": ["The moments are spins alone, and a site's is that within a sphere whose radius is about 0.4 of its atom's shortest bond.", "A label such as La1 counts that element's sites, in the structure's order.", "r²SCAN can give a metal moments that are too large, or that the real one lacks, and can choose the wrong order."], "caution": "Some of these results are doubtful; see the notes after them.", "values": {"magnetic_order": "antiferromagnetic", "kind_of_order_is_decided_in_this_method": true, "net_moment_μB_per_formula_unit": 0.0, "site_moments_μB": {"La1": [0.16, -0.16], "La2": [0.2, -0.2], "La3": [0.08, -0.08]}, "list_of_orders": [{"order": "the ground state's order (spins opposed in all of the La1–La2 pairs at 6.89 Å)", "energy_meV_per_magnetic_atom": -3.2}, {"order": "parallel spins (0.2 μB on only half of the La)", "energy_meV_per_magnetic_atom": 0.0}, {"order": "parallel spins", "energy_meV_per_magnetic_atom": 0}, {"order": "parallel spins (0.1 μB on La)", "energy_meV_per_magnetic_atom": 19.6}]}, "structure": {"cell": {"a": 4.191, "b": 4.456, "c": 18.772}, "sites": [["La", "2a", 0, 0, 0], ["La", "2a", 0, 0, 0.367], ["La", "2b", 0, 0.5, 0.6842], ["Cu", "2b", 0, 0.5, 0.2519], ["Ge", "2a", 0, 0, 0.542], ["Ge", "2a", 0, 0, 0.8194], ["Ge", "2b", 0, 0.5, 0.1258]], "relaxed_in": "r²SCAN", "starting_structure": "a calculated one from the Alexandria database"}, "ground_state": {"method": "r²SCAN", "program": "dft", "energy_above_hull_meV_per_atom": 48}, "notes_on_the_results": {"notes": ["By their coarse meshes of k-points, the list's energies can be several meV off.", "Spins are parallel out to 6.12 Å, and opposed in all of the La1–La2 pairs at 6.89 Å and in none at 7.12 Å. The spins form (001) layers 2.5 to 6.9 Å apart, two up and two down.", "This is the lowest state found from 11 collinear starts. The list's distances and energies, per magnetic atom, are from rougher runs with fewer k-points, on the structure relaxed from parallel spins. With the full k-points, and relaxed only where that promised a gain, this state lies 4.1 meV per magnetic atom below parallel spins. Relaxing this order promised next to no gain, so its structure is the one to which the parallel start relaxed. The list leaves out the state without moments, which lies at +43. The atoms that count as magnetic here are 2/3 of the La."]}}